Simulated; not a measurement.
{"formula": "CuZnP2O7", "space_group": "P2_1/c", "property": "band gap", "method": {"name": "HSE06, without phonons or spin–orbit coupling", "program": "dft", "known_error": "In our tests on nine magnetic oxides of copper, HSE06's gap was always wider than the measured one, by 1.4 eV on average."}, "notes": ["Excitations within a partly filled d shell can absorb light far below this gap.", "Coordinates of k are in the reciprocal axes of the conventional cell.", "The remaining notes are on the crystal's structure and ground state.", "r²SCAN can choose the wrong magnetic order, or give one to a crystal that really has none."], "values": {"band_gap_eV": 4.2, "gap_type": "indirect", "valence_top_at": "zone-boundary point k = (0.5, 0, 0)", "conduction_bottom_at": "zone-boundary point k = (0, 0.5, 0)", "least_direct_gap_eV": 4.29, "least_direct_gap_at": "zone-boundary point k = (0.5, 0, 0)", "sizes_of_the_largest_moments_within_atomic_spheres_μB": {"Cu": 0.79}}, "structure": {"cell": {"a": 6.898, "b": 8.224, "c": 9.055, "beta": 111.68}, "sites": [["Cu", "4e", 0.216, 0.0593, 0.3427], ["Zn", "4e", 0.2646, 0.0655, 0.8941], ["P", "4e", 0.046, 0.7266, 0.9744], ["P", "4e", 0.4475, 0.7334, 0.2626], ["O", "4e", 0.0037, 0.5881, 0.8538], ["O", "4e", 0.0699, 0.6103, 0.407], ["O", "4e", 0.1202, 0.2347, 0.4503], ["O", "4e", 0.257, 0.671, 0.1107], ["O", "4e", 0.3693, 0.2418, 0.2953], ["O", "4e", 0.4003, 0.6047, 0.8173], ["O", "4e", 0.4818, 0.5982, 0.3844]], "relaxed_in": "r²SCAN", "starting_structure": "a calculated one from the Alexandria database"}, "ground_state": {"method": "r²SCAN", "program": "dft", "energy_above_hull_meV_per_atom": 0, "band_gap_eV": 1.72, "magnetic_order": "antiferromagnetic"}, "run_times": {"this_property": ["HSE06 single point with band energies (44 atoms, 20 k-points, bands at 7 k-points, spin-polarised): 2.1 min on 32 vCPUs (Intel Xeon)."]}}